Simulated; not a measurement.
{"material": "amorphous SiO₂/largely crystalline HfO₂ with an oxide layer of 75% P and 25% Dy", "family": "dipole layers between amorphous silica and largely crystalline hafnia", "design": {"dopant": "Dy", "codopant": "P", "share": 75}, "added_cations_1e14_per_cm2": {"Dy": 1.81, "P": 5.44}, "method": "Learned potentials made this structure. NEP89 quenched the two films, and PET-MAD relaxed them, and then, with every mass set to 25 u, melted the middle of the stack at 5000 K, held it at 3200 K for 4.5 ps, cooled it to 1400 K in 9 ps and then to 100 K, and relaxed it. r²SCAN in our DFT code at 500 eV (PAW, Γ point, dipole correction) then relaxed it for up to 12 steps, towards 0.12 eV/Å. Atoms tagged 0 stayed where the potentials put them, and those tagged 2 moved as one body. The undoped stacks' and crystalline oxides' values were calculated beforehand in our DFT code, with the same PAW files. A threshold shift is the vacuum step of a blank, which is the same stack with a layer of HfO₂, less this stack's. The learned potential is poor for open 4f shells, so it melted Y in place of Dy, and only the DFT relaxation tells the two apart. There Dy is trivalent, with its 4f electrons held in the core, so their levels are left out of the gap. In trials with P alone, no chain of bonds joined the silica to the hafnia in 3 of 16 cells. The shift of such a cell is that of two separate faces with the oxide between them, and not of a bonded gate stack.", "check_against_measurements": "This method missed its check: for six elements, differences between mean shifts were 0.32 V off, where 0.25 was allowed and predicting no change gives 0.44. That supports a large change's direction, and not its size. The other quantities are unchecked. Measured with Dy alone, in other stacks: about −0.25 V from a 1 nm cap, of which an unknown share reached the interface (Van Elshocht et al., Journal of Vacuum Science and Technology B 27, 209, 2009). No measured shift was compared for P.", "limits": "There is no silicon channel, gate metal or fixed charge, and the layer was put at the interface by hand. The potentials have no explicit long-range electrostatics. PET-MAD's energies favour large dipoles more than r²SCAN's do, so it probably exaggerates differences between layers. The slab's free faces can set its gap. The melt's height is fixed by an assumed volume for each oxide, which the added thickness mostly repeats.", "note": "This is one small glass. Its step scatters from glass to glass by 0.6 to 1.2 V, depending on the layer, so only the mean of many is a prediction. A state's shares are as our DFT code divides it among the atoms, and another division would give other shares.", "caution": "Some of these results are doubtful; see the notes after them.", "zero_of_the_shifts": "The blank only adds HfO₂ to HfO₂, which should shift nothing, yet its vacuum step lies 0.26 ± 0.05 V from that of the stack with no layer, for an unknown cause. So the zero of these shifts is unsure by about that much, and those from the blank were mostly more negative than the measured ones.", "threshold_shift_of_all_cells_V": {"mean": -0.463, "standard_error": 0.103, "cells": 126, "mean_from_the_stack_with_no_layer": -0.189}, "r2SCAN": {"vacuum_step_hafnia_less_silica_eV": -0.971, "slab_gap_eV": 4.422, "highest_filled_state_shares": {"O": 0.94, "Si": 0.0, "Hf": 0.05, "P": 0.0, "Dy": 0.01}, "lowest_empty_state_shares": {"O": 0.4, "Si": 0.0, "Hf": 0.6, "P": 0.0, "Dy": 0.0}, "threshold_shift_V": -0.394, "largest_force_left_eV_per_angstrom": 0.096, "dopants": {"Dy": {"effective_coordination_number": 5.61, "oxygen_bond_angstrom": 2.296, "share_of_its_oxygens_on_Si": 0.15, "share_of_its_oxygens_on_Hf": 0.62}, "P": {"effective_coordination_number": 3.98, "oxygen_bond_angstrom": 1.536, "share_of_its_oxygens_on_Si": 0.08, "share_of_its_oxygens_on_Hf": 0.79}}, "Si_O_Si_bridges": 45, "oxygens_on_one_Si": 6, "O_O_bonds": 0}, "structure_from_the_learned_potentials": {"cell_angstrom": [10.5, 10.5, 30.0], "elements": "O O O O O Si Si O Si Si Si Si O O O O O O Si O O O Si O Si Si O Si Si O O O O O O Si O O O O Si O O O O Si Si Si O O O Si Si Si O O O O O O O Si O O O Si O O Si Si O O Hf O O O Hf Hf O O O O Hf O O Hf O O Hf O Hf O O O Hf O O O O O Hf Hf O O O O O O O Hf O O O O O O O Hf Hf Hf Hf O O O O O Hf O O Hf Hf O O Hf Hf O O Hf Hf O Hf Hf O O O O O O O P O O Dy O P O O P P O O Dy O O O P O P O O", "tags": "00011101110100101100001110110011101000110001010010101100001001111000111112211211212111211122221112222112222221121112112221112222221211211211122111111111111111111111111111", "positions_angstrom": [[0.65, 7.372, 8.548], [7.923, 1.244, 8.777], [8.606, 9.774, 5.764], [1.962, 0.447, 16.278], [3.15, 9.898, 10.42], [7.953, 6.634, 9.912], [7.054, 9.508, 6.207], [6.823, 6.514, 11.079], [8.243, 2.799, 9.127], [5.539, 5.721, 11.722], [3.577, 5.791, 7.139], [4.635, 9.405, 13.599], [9.646, 9.429, 8.072], [1.666, 3.479, 5.212], [8.873, 7.985, 10.076], [0.365, 2.667, 7.31], [0.297, 4.762, 11.971], [1.943, 6.318, 10.808], [6.63, 6.561, 6.942], [2.725, 1.775, 6.834], [2.504, 6.864, 6.54], [7.392, 6.573, 8.387], [2.668, 2.436, 11.615], [1.531, 1.294, 11.238], [7.013, 3.217, 11.759], [6.426, 0.661, 8.514], [5.609, 0.34, 9.83], [9.533, 4.276, 11.115], [10.016, 9.482, 6.504], [9.395, 3.806, 5.439], [9.602, 3.042, 10.012], [9.025, 5.464, 10.133], [5.135, 9.691, 12.093], [0.58, 0.2, 6.321], [6.954, 1.723, 12.437], [1.262, 1.297, 7.323], [8.175, 3.65, 7.752], [7.003, 2.709, 5.513], [6.992, 3.186, 10.128], [4.481, 5.645, 10.525], [0.353, 3.848, 6.164], [1.536, 0.612, 8.752], [5.041, 6.431, 7.231], [4.086, 1.638, 11.424], [3.737, 4.37, 6.393], [3.536, 6.747, 13.866], [5.783, 1.675, 5.822], [3.136, 2.977, 5.828], [8.399, 3.916, 12.213], [4.432, 2.27, 5.095], [10.016, 0.87, 16.385], [7.929, 3.869, 6.166], [2.966, 5.256, 10.157], [1.688, 0.057, 10.218], [6.676, 9.743, 7.78], [6.801, 7.912, 6.037], [5.627, 1.62, 7.457], [6.175, 0.134, 5.38], [4.9, 6.435, 13.01], [0.434, 5.36, 6.78], [0.163, 8.031, 6.087], [10.188, 8.494, 9.274], [0.489, 9.432, 10.427], [5.832, 4.196, 12.223], [4.148, 0.3, 14.204], [0.928, 6.899, 6.993], [2.892, 5.455, 8.57], [7.207, 5.324, 6.055], [4.507, 0.148, 10.956], [1.09, 6.19, 12.199], [2.646, 3.721, 10.626], [0.185, 7.459, 12.536], [2.845, 1.584, 14.704], [1.51, 0.096, 22.892], [10.254, 8.202, 24.902], [8.336, 2.954, 20.297], [5.064, 6.647, 20.632], [3.258, 1.513, 23.375], [0.098, 9.182, 15.343], [10.324, 1.382, 21.213], [6.759, 0.143, 24.847], [8.69, 8.05, 18.385], [10.256, 6.762, 23.378], [1.625, 6.47, 19.139], [7.262, 9.501, 20.54], [4.724, 6.542, 17.105], [5.006, 7.876, 23.088], [1.593, 1.243, 19.194], [8.658, 8.03, 20.343], [3.246, 0.895, 21.22], [5.007, 9.349, 24.477], [8.518, 5.348, 22.893], [3.257, 0.144, 24.848], [8.504, 7.874, 23.091], [1.295, 10.459, 20.776], [3.296, 7.786, 17.855], [6.17, 2.343, 16.853], [6.753, 8.202, 24.905], [5.006, 2.627, 23.085], [6.758, 5.392, 24.847], [5.007, 4.099, 24.476], [1.683, 5.275, 20.757], [7.059, 10.202, 16.31], [10.26, 5.393, 24.852], [3.257, 5.394, 24.85], [3.258, 8.204, 24.903], [8.518, 0.096, 22.893], [1.509, 5.346, 22.893], [10.259, 0.142, 24.85], [7.993, 1.506, 16.704], [0.873, 8.267, 17.634], [8.507, 2.625, 23.09], [9.938, 9.521, 20.59], [4.865, 8.491, 20.236], [8.11, 1.733, 14.637], [1.506, 7.874, 23.092], [8.776, 3.436, 17.139], [9.628, 7.811, 16.739], [3.255, 6.764, 23.377], [6.754, 6.763, 23.378], [1.507, 9.349, 24.478], [5.017, 5.824, 18.93], [7.101, 6.553, 21.107], [0.061, 4.102, 20.714], [5.012, 0.1, 22.892], [10.259, 2.952, 24.899], [8.507, 9.348, 24.477], [6.755, 2.953, 24.901], [1.51, 2.625, 23.088], [1.509, 4.098, 24.477], [5.272, 10.337, 20.758], [3.259, 2.952, 24.902], [4.888, 0.888, 19.191], [8.716, 4.775, 20.82], [6.756, 1.515, 23.376], [3.195, 6.55, 21.344], [8.606, 0.987, 18.623], [8.51, 4.098, 24.477], [3.38, 2.123, 19.48], [6.62, 1.321, 21.342], [8.385, 0.734, 20.634], [10.258, 1.511, 23.376], [5.008, 5.349, 22.891], [2.879, 3.783, 20.445], [9.445, 1.214, 12.452], [0.91, 0.607, 14.16], [8.09, 8.108, 15.419], [9.994, 6.639, 21.194], [6.052, 7.971, 16.799], [4.991, 3.302, 16.728], [8.789, 5.311, 18.815], [4.084, 2.85, 15.558], [10.286, 2.504, 19.101], [3.389, 8.373, 13.635], [1.98, 7.861, 18.607], [9.557, 5.824, 16.487], [5.489, 4.717, 16.496], [0.604, 0.133, 15.621], [9.514, 4.728, 17.565], [0.422, 4.258, 17.922], [2.494, 2.756, 13.167], [10.129, 9.52, 12.886], [5.869, 8.826, 14.498], [2.235, 5.956, 13.337], [2.05, 8.891, 19.746], [8.168, 1.062, 13.254], [3.71, 6.45, 15.412], [6.785, 8.823, 15.751], [8.02, 10.035, 13.388], [4.064, 3.247, 17.944]]}, "structure_after_r2SCAN": {"cell_angstrom": [10.5, 10.5, 30.0], "elements": "O O O O O Si Si O Si Si Si Si O O O O O O Si O O O Si O Si Si O Si Si O O O O O O Si O O O O Si O O O O Si Si Si O O O Si Si Si O O O O O O O Si O O O Si O O Si Si O O Hf O O O Hf Hf O O O O Hf O O Hf O O Hf O Hf O O O Hf O O O O O Hf Hf O O O O O O O Hf O O O O O O O Hf Hf Hf Hf O O O O O Hf O O Hf Hf O O Hf Hf O O Hf Hf O Hf Hf O O O O O O O P O O Dy O P O O P P O O Dy O O O P O P O O", "tags": "00011101110100101100001110110011101000110001010010101100001001111000111112211211212111211122221112222112222221121112112221112222221211211211122111111111111111111111111111", "positions_angstrom": [[0.65, 7.372, 8.548], [7.923, 1.244, 8.777], [8.606, 9.774, 5.764], [2.0, 0.418, 16.284], [3.153, 9.882, 10.409], [7.953, 6.64, 9.91], [7.054, 9.508, 6.207], [6.82, 6.526, 11.07], [8.245, 2.8, 9.131], [5.548, 5.716, 11.704], [3.577, 5.791, 7.139], [4.655, 9.396, 13.636], [9.646, 9.429, 8.072], [1.666, 3.479, 5.212], [8.874, 7.986, 10.07], [0.365, 2.667, 7.31], [0.313, 4.792, 11.956], [2.018, 6.315, 10.843], [6.63, 6.561, 6.942], [2.725, 1.775, 6.834], [2.504, 6.864, 6.54], [7.392, 6.573, 8.387], [2.668, 2.415, 11.611], [1.532, 1.268, 11.249], [7.034, 3.224, 11.779], [6.426, 0.661, 8.514], [5.618, 0.322, 9.835], [9.552, 4.286, 11.106], [10.016, 9.482, 6.504], [9.395, 3.806, 5.439], [9.611, 3.052, 10.001], [9.022, 5.468, 10.13], [5.115, 9.664, 12.109], [0.58, 0.2, 6.321], [6.958, 1.733, 12.463], [1.262, 1.297, 7.323], [8.175, 3.65, 7.752], [7.003, 2.709, 5.513], [7.004, 3.186, 10.145], [4.525, 5.552, 10.484], [0.353, 3.848, 6.164], [1.536, 0.612, 8.752], [5.041, 6.431, 7.231], [4.086, 1.621, 11.411], [3.737, 4.37, 6.393], [3.559, 6.734, 13.893], [5.783, 1.675, 5.822], [3.136, 2.977, 5.828], [8.433, 3.907, 12.21], [4.432, 2.27, 5.095], [10.084, 0.941, 16.42], [7.929, 3.869, 6.166], [2.989, 5.226, 10.153], [1.692, 0.044, 10.214], [6.676, 9.743, 7.78], [6.801, 7.912, 6.037], [5.627, 1.62, 7.457], [6.175, 0.134, 5.38], [4.865, 6.469, 12.942], [0.434, 5.36, 6.78], [0.163, 8.031, 6.087], [10.19, 8.496, 9.274], [0.495, 9.424, 10.42], [5.873, 4.218, 12.257], [4.179, 0.312, 14.208], [0.928, 6.899, 6.993], [2.892, 5.455, 8.57], [7.207, 5.324, 6.055], [4.509, 0.125, 10.959], [1.119, 6.207, 12.207], [2.628, 3.694, 10.613], [0.212, 7.483, 12.515], [2.858, 1.575, 14.702], [1.544, -0.193, 22.949], [10.288, 7.912, 24.959], [8.356, 2.73, 20.35], [5.095, 6.422, 20.695], [3.291, 1.224, 23.432], [0.064, 9.21, 15.403], [10.35, 1.139, 21.253], [6.793, -0.146, 24.904], [8.763, 7.897, 18.391], [10.289, 6.472, 23.435], [1.653, 6.286, 19.165], [7.308, 9.255, 20.537], [4.793, 6.418, 17.134], [5.04, 7.587, 23.145], [1.618, 1.04, 19.245], [8.704, 7.798, 20.364], [3.28, 0.673, 21.27], [5.041, 9.06, 24.534], [8.552, 5.058, 22.949], [3.291, -0.145, 24.905], [8.538, 7.584, 23.147], [1.325, 10.246, 20.82], [3.343, 7.607, 17.883], [6.156, 2.175, 16.877], [6.787, 7.913, 24.962], [5.04, 2.338, 23.142], [6.792, 5.103, 24.904], [5.041, 3.81, 24.532], [1.679, 5.08, 20.796], [7.157, 10.081, 16.341], [10.294, 5.104, 24.909], [3.291, 5.105, 24.907], [3.292, 7.914, 24.96], [8.552, -0.193, 22.949], [1.543, 5.057, 22.95], [10.293, -0.148, 24.907], [8.014, 1.417, 16.746], [0.941, 8.055, 17.591], [8.541, 2.336, 23.147], [9.978, 9.275, 20.628], [4.874, 8.267, 20.327], [8.097, 1.674, 14.67], [1.54, 7.585, 23.148], [8.722, 3.347, 17.191], [9.661, 7.705, 16.739], [3.289, 6.475, 23.434], [6.788, 6.474, 23.435], [1.541, 9.06, 24.534], [5.052, 5.678, 18.963], [7.138, 6.308, 21.164], [0.071, 3.878, 20.753], [5.046, -0.189, 22.949], [10.293, 2.663, 24.956], [8.541, 9.059, 24.534], [6.789, 2.664, 24.958], [1.544, 2.335, 23.145], [1.543, 3.809, 24.534], [5.302, 10.115, 20.797], [3.293, 2.663, 24.958], [4.906, 0.669, 19.231], [8.718, 4.544, 20.886], [6.79, 1.226, 23.433], [3.226, 6.29, 21.398], [8.641, 0.82, 18.636], [8.544, 3.809, 24.534], [3.4, 1.908, 19.528], [6.666, 1.061, 21.394], [8.422, 0.5, 20.647], [10.292, 1.222, 23.432], [5.042, 5.06, 22.948], [2.86, 3.583, 20.452], [9.447, 1.224, 12.483], [0.914, 0.592, 14.179], [8.116, 7.991, 15.387], [10.042, 6.396, 21.254], [6.1, 7.863, 16.802], [5.001, 3.165, 16.782], [8.81, 5.169, 18.903], [4.097, 2.81, 15.576], [10.319, 2.32, 19.15], [3.406, 8.371, 13.742], [2.013, 7.665, 18.613], [9.564, 5.716, 16.572], [5.537, 4.572, 16.59], [0.624, 0.144, 15.653], [9.508, 4.6, 17.633], [0.407, 4.092, 17.956], [2.507, 2.743, 13.163], [10.141, 9.535, 12.928], [5.891, 8.811, 14.53], [2.218, 5.99, 13.392], [2.059, 8.705, 19.739], [8.166, 1.052, 13.268], [3.835, 6.344, 15.405], [6.831, 8.723, 15.761], [8.019, 10.02, 13.358], [4.062, 3.055, 17.981]]}, "notes_on_the_results": {"known_limit": "Where our DFT code holds a lanthanide's 4f shell in the core, it uses pslibrary's PAW files with an added f projector. That projector was set by agreement with VASP, so a repeat in VASP isn't wholly independent. "}, "run_times": ["melt and quench of 2 cells with the learned potential PET-MAD, 64 runs (170 atoms): 3,767 to 6,128 s each on 4 vCPUs (AMD EPYC).", "r²SCAN relaxation in our DFT code, 128 runs (170 atoms): 126 to 942 s each on 16 vCPUs (AMD EPYC, Intel Xeon).", "HSE06 single point in our DFT code, 4 runs (170 atoms): 458 to 932 s each on 16 vCPUs (AMD EPYC, Intel Xeon)."]}